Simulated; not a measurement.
{"formula": "TmAgPb", "space_group": "P-62m", "property": "orbital make-up of the electronic states", "method": {"name": "r²SCAN, with Löwdin's projections of the states", "program": "our DFT code", "known_error": "In our tests on 61 crystals, our DFT code and VASP agreed within 0.05 eV on a centre and 1 point on a share nine times in ten, but another choice of orbitals often changes a share by 10 to 60% of itself, and typically moves a centre by 0.1 eV, or by 0.3 for an early metal's d and 0.7 for a metal's p."}, "notes": ["Our DFT code projects the states on free atoms' orbitals, made orthogonal by Löwdin's method, and our own script averages over energy, so counts and shares are approximate.", "A shell's centre is the mean energy of the middle 80% of its filled states, over all its element's atoms, and its marks are the means around their 10% and 90% points. Its count includes its share of the bonds, so a formally empty shell has one too.", "Energies are from the Fermi level, and states are counted down to −12 eV, or −17 for Tm 5d, Pb 6s and Pb 6p. A shell may have gaps between its marks, so its centre is a mean and needn't be a level. Weight in a distant band can pull a mark far out, and the centre too.", "Densities of states are of both spins, and are converged to about 5%, except beside narrow peaks and in dips. Those at the Fermi level are averaged over about 0.1 eV, so beside a steep edge they take in its tail.", "The rest of the states lies in shells that aren't named, such as most elements' outer s, or in no orbital, as between the atoms. Most metals' empty p shells aren't projected on, so their neighbours' counts and shares take in part of that weight.", "The d shell of Tm is wide enough to take in part of the neighbours' states, so its weight in the filled states and at the Fermi level can be too high.", "These states are calculated without spin–orbit coupling, which would split Pb 6p.", "The remaining notes are on the crystal's structure and ground state.", "A real form can lie above another if it is made at high pressure or temperature. DFT can also misrank two forms, as r²SCAN puts rutile above anatase, and hcp Co above bcc.", "Tm is calculated as trivalent, with its 4f electrons held in the core, so their moment and levels are left out. Its PAW file is pslibrary's, regenerated with an added f projector that was set by agreement with VASP.", "The ground state's values with spin–orbit coupling are our DFT code's without it, plus the changes that VASP finds in r²SCAN, since our DFT code can't add it with our PAW files that hold 4f electrons in the core."], "caution": "The crystal's structure or ground state is in some doubt; see the notes after the results.", "structure": {"cell": {"a": 7.436, "c": 4.475}, "sites": [["Tm", "3f", 0.4275, 0, 0], ["Ag", "3g", 0.7527, 0, 0.5], ["Pb", "1a", 0, 0, 0], ["Pb", "2d", "1/3", "2/3", 0.5]], "relaxed_in": "r²SCAN", "starting_structure": "a calculated one from the Materials Project"}, "values": {"filled_shells": {"Tm 5d": {"electrons_per_atom": 2.0, "centre_eV": -2.46, "lower_mark_eV": -7.6, "upper_mark_eV": -0.7}, "Ag 4d": {"electrons_per_atom": 9.8, "centre_eV": -5.31, "lower_mark_eV": -5.9, "upper_mark_eV": -4.4}, "Pb 6s": {"electrons_per_atom": 1.5, "centre_eV": -9.53, "lower_mark_eV": -10.3, "upper_mark_eV": -5.4}, "Pb 6p": {"electrons_per_atom": 3.3, "centre_eV": -2.74, "lower_mark_eV": -5.6, "upper_mark_eV": -1.0}}, "states_at_the_fermi_level_per_eV_per_atom": 0.12, "mean_states_per_eV_per_atom_in_ranges_from_the_fermi_level": {"−1.5 to 0 eV": 0.39, "−0.3 to 0 eV": 0.12, "0 to 0.3 eV": 0.12, "0 to 1.5 eV": 0.55}, "shares_at_the_fermi_level_percent": {"Tm 5d": 69, "Pb 6p": 21, "Ag 4d": 4, "Pb 6s": 1, "the rest": 6}, "states_at_the_fermi_level_per_eV_per_atom_of_its_element": {"Tm 5d": 0.26, "Ag 4d": 0.013, "Pb 6s": 0.002, "Pb 6p": 0.076}}, "ground_state": {"method": "r²SCAN", "program": "our DFT code", "energy_above_hull_meV_per_atom": 22, "magnetic_order_without_4f_moments": "none"}, "notes_on_the_results": {"notes": ["Within 1.5 eV of the Fermi level the density of states, per eV and atom and averaged over about 0.1 eV, is highest (0.94) at +0.70 eV. Within 1.5 eV of the Fermi level it is lowest (0.10) at −0.05 eV.", "The remaining notes are on the crystal's structure and ground state.", "The crystal lies 22 meV per atom above another structure of this formula, one built by analogy with a form of HoAgPb, in space group P6_3mc."]}, "run_times": {"this_property": ["Our DFT code, r²SCAN single point with density of states (9 atoms, 288 k-points, 1,500-point k-mesh for the density of states): 25 s on 16 vCPUs (AMD EPYC)."]}}